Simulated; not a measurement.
{"material": "amorphous SiO₂/largely crystalline HfO₂ with an oxide layer of 75% Ti and 25% C", "family": "dipole layers between amorphous silica and largely crystalline hafnia", "design": {"dopant": "Ti", "codopant": "C", "share": 25}, "added_cations_1e14_per_cm2": {"C": 1.81, "Ti": 5.44}, "method": "Learned potentials made this structure. NEP89 quenched the two films, and PET-MAD relaxed them, and then, with every mass set to 25 u, melted the middle of the stack at 5000 K, held it at 3200 K for 4.5 ps, cooled it to 1400 K in 9 ps and then to 100 K, and relaxed it. r²SCAN at 500 eV (PAW, Γ point, dipole correction) then relaxed it for up to 12 steps, towards 0.12 eV/Å. Atoms tagged 0 stayed where the potentials put them, and those tagged 2 moved as one body. The undoped stacks' and crystalline oxides' values were calculated beforehand in the DFT code, with the same PAW files. A threshold shift is the vacuum step of a blank, which is the same stack with a layer of HfO₂, less this stack's. In trials with C alone, no chain of bonds joined the silica to the hafnia in 12 of 16 cells. The shift of such a cell is that of two separate faces with the oxide between them, and not of a bonded gate stack. About half of the carbon was free CO₂.", "check_against_measurements": "This method missed its check: for six elements, differences between mean shifts were 0.32 V off, where 0.25 was allowed and predicting no change gives 0.44. That supports a large change's direction, and not its size. The other quantities are unchecked. No measured shift was compared for C. Measured with Ti alone, in other stacks: about +0.25 V for 1 nm of its oxide (Maeng et al., Applied Physics Letters 96, 082905, 2010).", "limits": "There is no silicon channel, gate metal or fixed charge, and the layer was put at the interface by hand. The potentials have no explicit long-range electrostatics. PET-MAD's energies favour large dipoles more than r²SCAN's do, so it probably exaggerates differences between layers. The slab's free faces can set its gap. The melt's height is fixed by an assumed volume for each oxide, which the added thickness mostly repeats.", "note": "This is one small glass. Its step scatters from glass to glass by 0.6 to 1.2 V, depending on the layer, so only the mean of many is a prediction. A state's shares are as the DFT code divides it among the atoms, and another division would give other shares.", "zero_of_the_shifts": "The blank only adds HfO₂ to HfO₂, which should shift nothing, yet its vacuum step lies 0.26 ± 0.05 V from that of the stack with no layer, for an unknown cause. So the zero of these shifts is unsure by about that much, and those from the blank were mostly more negative than the measured ones. This layer's mean shift is negative from the blank and positive from the stack with no layer, so the calculation doesn't show which way it moves a threshold.", "threshold_shift_of_all_cells_V": {"mean": -0.143, "standard_error": 0.059, "cells": 124, "mean_from_the_stack_with_no_layer": 0.131}, "r2SCAN": {"vacuum_step_hafnia_less_silica_eV": -1.069, "slab_gap_eV": 3.284, "highest_filled_state_shares": {"O": 0.95, "Si": 0.0, "Hf": 0.05, "Ti": 0.0, "C": 0.0}, "lowest_empty_state_shares": {"O": 0.21, "Si": 0.0, "Hf": 0.02, "Ti": 0.76, "C": 0.0}, "threshold_shift_V": -0.753, "largest_force_left_eV_per_angstrom": 0.112, "dopants": {"C": {"effective_coordination_number": 2.48, "oxygen_bond_angstrom": 1.218, "share_of_its_oxygens_on_Si": 0.2, "share_of_its_oxygens_on_Hf": 0.4}, "Ti": {"effective_coordination_number": 4.64, "oxygen_bond_angstrom": 1.891, "share_of_its_oxygens_on_Si": 0.16, "share_of_its_oxygens_on_Hf": 0.72}}, "Si_O_Si_bridges": 44, "oxygens_on_one_Si": 8, "O_O_bonds": 0}, "structure_from_the_learned_potentials": {"cell_angstrom": [10.5, 10.5, 29.0], "elements": "O O Si O O O O O O Si Si Si Si O O Si O Si O O O Si Si O O Si O O Si O O O O Si O Si Si O O Si O O O O O O O O Si O O O Si O O O O Si Si Si Si O Si Si O O O O O Si O O Hf O O Hf O Hf Hf O O O Hf Hf O O Hf O Hf O Hf O O O Hf O Hf O O O O O Hf O O O O O O O O O O O O O O O O Hf O O Hf Hf O O O Hf O O Hf Hf O O O Hf O O Hf Hf O Hf Hf Hf O O O O O Ti O Ti O O O O Ti O O C C Ti O O O Ti Ti O", "tags": "110010010100100011101110111010101001111001101001011001010110000100111010212121212121211122222212111112212222111211112111111211222211222212212122111111111111111111111111", "positions_angstrom": [[0.913, 1.527, 13.1], [4.395, 8.485, 9.788], [0.344, 5.976, 6.096], [9.718, 9.804, 5.284], [4.748, 3.188, 10.752], [4.152, 6.838, 7.782], [7.251, 0.693, 5.168], [0.566, 4.011, 12.319], [0.529, 8.757, 7.403], [6.764, 10.406, 11.204], [0.458, 9.596, 8.775], [3.5, 6.407, 6.356], [7.243, 6.108, 10.162], [6.832, 5.11, 6.646], [0.654, 3.058, 7.827], [5.507, 4.121, 6.514], [6.852, 10.374, 9.62], [8.923, 8.502, 10.726], [8.221, 5.485, 9.069], [6.113, 8.684, 7.788], [1.362, 2.276, 10.438], [5.634, 3.864, 9.577], [9.662, 4.209, 13.086], [4.323, 5.068, 5.899], [10.296, 7.794, 11.323], [1.249, 8.676, 11.438], [5.142, 7.422, 12.174], [5.189, 3.599, 8.022], [0.364, 2.078, 9.159], [5.562, 2.706, 5.642], [3.179, 7.771, 15.803], [8.28, 10.356, 7.372], [7.985, 9.41, 11.819], [6.818, 10.139, 8.055], [4.544, 0.043, 5.252], [0.292, 0.174, 13.737], [4.453, 3.253, 12.382], [5.287, 9.94, 11.718], [9.514, 9.415, 9.539], [5.759, 1.071, 5.806], [3.595, 9.379, 7.403], [7.688, 7.666, 10.086], [7.106, 3.231, 9.823], [9.48, 6.137, 7.025], [2.89, 2.98, 12.463], [8.721, 3.647, 7.376], [3.735, 7.748, 5.394], [1.523, 9.19, 9.916], [0.486, 8.895, 5.769], [9.394, 2.12, 9.895], [7.516, 5.716, 11.684], [1.92, 6.02, 6.573], [4.563, 8.34, 8.207], [8.604, 3.483, 12.09], [1.916, 9.595, 5.324], [5.77, 5.504, 9.783], [0.292, 7.362, 5.199], [4.369, 8.56, 11.395], [8.142, 2.552, 10.851], [8.717, 0.44, 5.9], [3.476, 9.358, 5.774], [0.119, 4.393, 5.617], [10.071, 3.192, 6.611], [1.409, 2.654, 12.042], [9.642, 1.796, 5.899], [0.574, 0.648, 8.399], [2.798, 8.342, 11.862], [0.789, 9.61, 12.639], [5.095, 2.159, 13.415], [8.234, 5.179, 7.513], [9.18, 0.283, 13.767], [5.866, 0.78, 7.402], [6.686, 5.874, 22.305], [7.496, 4.721, 18.155], [4.937, 6.987, 22.014], [6.242, 6.08, 13.08], [6.684, 4.501, 23.777], [4.904, 4.244, 19.727], [1.438, 3.21, 23.405], [6.613, 5.623, 20.226], [3.188, 4.501, 23.776], [6.592, 2.992, 20.232], [8.437, 8.46, 23.401], [3.288, 1.661, 18.241], [1.44, 9.715, 21.818], [6.791, 0.336, 20.152], [8.347, 3.944, 19.781], [10.196, 3.04, 19.783], [3.186, 5.874, 22.302], [3.186, 9.751, 23.777], [10.187, 0.627, 22.301], [10.187, 4.503, 23.778], [3.187, 2.06, 23.832], [6.687, 7.31, 23.83], [1.521, 9.582, 19.681], [1.438, 4.465, 21.821], [10.343, 1.562, 18.346], [10.162, 7.144, 16.603], [9.971, 2.132, 16.301], [1.498, 2.818, 18.058], [0.725, 10.064, 15.22], [8.435, 4.465, 21.822], [8.437, 3.21, 23.404], [8.603, 7.43, 18.617], [10.187, 2.062, 23.829], [3.186, 7.31, 23.827], [4.937, 1.739, 22.014], [10.187, 7.313, 23.829], [8.237, 2.092, 18.468], [10.084, 5.546, 20.003], [3.181, 3.115, 19.842], [8.435, 9.715, 21.817], [5.117, 0.365, 18.266], [10.211, 0.34, 20.124], [4.786, 5.558, 18.166], [1.548, 0.343, 18.079], [8.436, 6.99, 22.013], [3.196, 5.653, 20.169], [5.079, 2.809, 18.293], [6.591, 6.771, 18.494], [10.407, 8.239, 20.056], [4.929, 8.029, 18.158], [8.634, 9.23, 19.724], [6.686, 0.624, 22.304], [3.212, 0.394, 20.076], [3.162, 8.341, 19.912], [10.186, 9.753, 23.77], [1.438, 8.46, 23.401], [4.936, 9.712, 21.82], [1.438, 1.742, 22.014], [8.621, 6.735, 15.198], [1.439, 4.187, 19.623], [4.938, 4.463, 21.819], [6.688, 2.06, 23.83], [6.687, 9.751, 23.776], [4.937, 8.458, 23.403], [7.304, 1.365, 11.611], [8.436, 1.741, 22.013], [3.186, 0.624, 22.305], [3.206, 6.885, 18.522], [1.436, 6.99, 22.012], [4.989, 9.46, 19.669], [10.186, 5.875, 22.305], [4.938, 3.209, 23.403], [3.738, 9.619, 14.524], [7.348, 7.716, 13.906], [6.745, 8.39, 19.844], [8.883, 8.829, 15.457], [9.47, 9.991, 17.852], [6.49, 1.671, 18.866], [9.687, 3.099, 14.367], [10.453, 9.058, 16.58], [7.125, 6.484, 16.537], [9.099, 4.181, 16.233], [9.564, 5.664, 13.737], [6.447, 2.791, 15.961], [7.83, 9.596, 14.122], [6.497, 0.037, 14.822], [1.336, 8.242, 18.026], [9.597, 3.126, 15.649], [3.458, 8.706, 15.168], [10.412, 6.904, 18.652], [3.9, 1.557, 16.195], [4.86, 4.698, 12.929], [1.467, 5.703, 18.262], [7.15, 4.401, 16.322], [5.325, 1.547, 15.119], [7.179, 5.074, 14.605]]}, "structure_after_r2SCAN": {"cell_angstrom": [10.5, 10.5, 29.0], "elements": "O O Si O O O O O O Si Si Si Si O O Si O Si O O O Si Si O O Si O O Si O O O O Si O Si Si O O Si O O O O O O O O Si O O O Si O O O O Si Si Si Si O Si Si O O O O O Si O O Hf O O Hf O Hf Hf O O O Hf Hf O O Hf O Hf O Hf O O O Hf O Hf O O O O O Hf O O O O O O O O O O O O O O O O Hf O O Hf Hf O O O Hf O O Hf Hf O O O Hf O O Hf Hf O Hf Hf Hf O O O O O Ti O Ti O O O O Ti O O C C Ti O O O Ti Ti O", "tags": "110010010100100011101110111010101001111001101001011001010110000100111010212121212121211122222212111112212222111211112111111211222211222212212122111111111111111111111111", "positions_angstrom": [[1.113, 1.654, 13.069], [4.422, 8.476, 9.795], [0.344, 5.976, 6.096], [9.718, 9.804, 5.284], [4.826, 3.275, 10.748], [4.152, 6.838, 7.782], [7.251, 0.693, 5.168], [0.593, 4.052, 12.085], [0.529, 8.757, 7.403], [6.773, 10.464, 11.192], [0.458, 9.596, 8.775], [3.5, 6.407, 6.356], [7.272, 6.162, 10.132], [6.832, 5.11, 6.646], [0.654, 3.058, 7.827], [5.507, 4.121, 6.514], [6.869, 10.387, 9.613], [8.952, 8.546, 10.744], [8.263, 5.525, 9.062], [6.113, 8.684, 7.788], [1.482, 2.26, 10.376], [5.684, 3.91, 9.546], [9.743, 4.278, 12.927], [4.323, 5.068, 5.899], [10.32, 7.831, 11.346], [1.285, 8.705, 11.384], [5.184, 7.492, 12.217], [5.189, 3.599, 8.022], [0.416, 2.08, 9.152], [5.562, 2.706, 5.642], [3.555, 7.269, 15.85], [8.28, 10.356, 7.372], [8.024, 9.492, 11.807], [6.818, 10.139, 8.055], [4.544, 0.043, 5.252], [0.444, 0.299, 13.622], [4.539, 3.368, 12.366], [5.298, 9.993, 11.693], [9.533, 9.453, 9.555], [5.759, 1.071, 5.806], [3.595, 9.379, 7.403], [7.716, 7.719, 10.095], [7.155, 3.257, 9.745], [9.48, 6.137, 7.025], [2.957, 3.222, 12.409], [8.721, 3.647, 7.376], [3.735, 7.748, 5.394], [1.562, 9.116, 9.84], [0.486, 8.895, 5.769], [9.46, 2.142, 9.904], [7.539, 5.758, 11.648], [1.92, 6.02, 6.573], [4.563, 8.34, 8.207], [8.617, 3.561, 12.011], [1.916, 9.595, 5.324], [5.815, 5.553, 9.723], [0.292, 7.362, 5.199], [4.395, 8.596, 11.401], [8.176, 2.594, 10.8], [8.717, 0.44, 5.9], [3.476, 9.358, 5.774], [0.119, 4.393, 5.617], [10.071, 3.192, 6.611], [1.528, 2.745, 11.948], [9.642, 1.796, 5.899], [0.574, 0.648, 8.399], [2.819, 8.384, 11.865], [0.808, 9.813, 12.406], [5.18, 2.207, 13.311], [8.234, 5.179, 7.513], [9.332, 0.403, 13.705], [5.866, 0.78, 7.402], [7.082, 5.97, 22.107], [7.867, 4.833, 17.986], [5.334, 7.084, 21.816], [6.362, 6.178, 13.087], [7.081, 4.597, 23.579], [5.293, 4.344, 19.542], [1.835, 3.307, 23.207], [7.007, 5.72, 20.036], [3.584, 4.598, 23.578], [6.987, 3.091, 20.042], [8.834, 8.557, 23.202], [3.651, 1.777, 18.097], [1.836, 9.812, 21.62], [7.207, 0.439, 19.944], [8.741, 4.049, 19.599], [10.586, 3.143, 19.606], [3.582, 5.97, 22.104], [3.583, 9.847, 23.579], [10.583, 0.724, 22.103], [10.583, 4.6, 23.579], [3.584, 2.157, 23.633], [7.084, 7.406, 23.632], [1.887, 9.685, 19.48], [1.835, 4.561, 21.623], [10.725, 1.693, 18.155], [10.493, 7.207, 16.388], [10.373, 2.228, 16.082], [1.876, 2.962, 17.868], [0.977, 10.128, 15.03], [8.832, 4.562, 21.624], [8.834, 3.306, 23.206], [8.972, 7.57, 18.405], [10.584, 2.158, 23.631], [3.582, 7.406, 23.629], [5.334, 1.835, 21.816], [10.584, 7.409, 23.63], [8.625, 2.227, 18.255], [10.456, 5.651, 19.794], [3.56, 3.217, 19.667], [8.832, 9.811, 21.619], [5.512, 0.484, 18.078], [10.59, 0.446, 19.926], [5.185, 5.663, 17.985], [1.927, 0.487, 17.923], [8.833, 7.086, 21.815], [3.593, 5.744, 19.968], [5.462, 2.929, 18.103], [6.971, 6.89, 18.329], [10.782, 8.342, 19.855], [5.319, 8.151, 17.953], [9.0, 9.348, 19.539], [7.083, 0.721, 22.106], [3.61, 0.488, 19.886], [3.524, 8.443, 19.67], [10.583, 9.85, 23.572], [1.834, 8.557, 23.203], [5.333, 9.808, 21.622], [1.835, 1.838, 21.816], [8.903, 6.821, 15.052], [1.822, 4.308, 19.43], [5.334, 4.559, 21.621], [7.084, 2.156, 23.632], [7.084, 9.848, 23.578], [5.334, 8.554, 23.205], [7.327, 1.423, 11.57], [8.833, 1.837, 21.815], [3.583, 0.721, 22.107], [3.607, 6.969, 18.309], [1.833, 7.086, 21.814], [5.364, 9.568, 19.465], [10.582, 5.972, 22.107], [5.334, 3.306, 23.205], [3.96, 9.222, 14.661], [7.562, 7.786, 13.796], [7.117, 8.496, 19.675], [9.127, 8.899, 15.32], [9.806, 10.129, 17.666], [6.881, 1.786, 18.674], [9.803, 3.165, 14.192], [10.716, 9.136, 16.395], [7.45, 6.566, 16.381], [9.416, 4.24, 16.105], [9.754, 5.746, 13.551], [6.769, 2.827, 15.803], [8.014, 9.662, 14.016], [6.638, 0.062, 14.681], [1.635, 8.394, 17.785], [9.882, 3.202, 15.475], [3.761, 8.263, 15.261], [10.781, 7.021, 18.443], [4.18, 1.634, 16.051], [5.001, 4.771, 12.972], [1.85, 5.842, 18.084], [7.451, 4.45, 16.195], [5.585, 1.633, 14.992], [7.435, 5.139, 14.496]]}, "run_times": ["melt and quench of 2 cells with the learned potential PET-MAD, 64 runs (168 atoms): 2,254 to 6,858 s each on 4 vCPUs (AMD EPYC, Intel Xeon).", "r²SCAN relaxation, 124 runs (168 atoms): 97 to 1,110 s each on 16 vCPUs (AMD EPYC, Intel Xeon).", "HSE06 single point, 4 runs (168 atoms): 434 to 783 s each on 16 vCPUs (AMD EPYC, Intel Xeon)."]}